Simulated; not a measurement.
{"formula": "RhAu2Zn6", "space_group": "C2/m", "property": "Bader charges", "method": {"name": "r²SCAN, with Bader's analysis of the density", "program": "our DFT code", "known_error": "In our tests on over 100 crystals, our DFT code's and VASP's mean charges of an element differed by 0.01 e in the median, and by about 0.3 e at most, in perchlorates, where our DFT code's match a calculation with all the electrons."}, "notes": ["Sites are numbered by element in the order of the structure's list, and are given only where an element's atoms differ by 0.05 e or more.", "A Bader charge is not an oxidation state: in a salt it's usually smaller, and in an alloy it also counts how the atoms share the space.", "Our own script averages the atoms' charges, and gives any maximum of the density on a bond between two like atoms of a non-metal or metalloid to those atoms.", "Electrons between the atoms, as in an electride, count as an atom's unless the density has a maximum there.", "The values leave out spin–orbit coupling."], "values": {"mean_charges_e": {"Rh": -0.73, "Au": -0.67, "Zn": 0.35}, "charges_of_unlike_sites_e": {"Zn1": 0.41, "Zn2": 0.24, "Zn3": 0.39}, "mean_basin_volumes_Å3": {"Rh": 17.9, "Au": 19.7, "Zn": 12.2}}, "structure": {"cell": {"a": 9.022, "b": 3.819, "c": 8.232, "beta": 112.97}, "sites": [["Rh", "2a", 0, 0, 0], ["Au", "4i", 0.3268, 0, 0.4231], ["Zn", "4i", 0, 0, 0.672], ["Zn", "4i", 0.3315, 0, 0.099], ["Zn", "4i", 0.3464, 0, 0.7886]], "relaxed_in": "r²SCAN", "starting_structure": "a calculated one from the Alexandria database"}, "ground_state": {"method": "r²SCAN", "program": "our DFT code", "energy_above_hull_meV_per_atom": 6, "magnetic_order": "none"}, "run_times": {"this_property": ["Our DFT code, r²SCAN single point with Bader charges (9 atoms, 800 k-points): 21 s on 16 vCPUs (AMD EPYC)."]}}